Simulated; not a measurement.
{"formula": "La3Ga5O12", "space_group": "Ia-3d", "property": "lattice thermal conductivity", "of": {"temperature_K": 600}, "method": {"name": "the phonons' Boltzmann equation with three-phonon, four-phonon and isotope scattering, and wave-like tunnelling between branches, on forces from r²SCAN", "program": "The DFT code, phono3py 4.13 and FourPhonon 1.3, with our own scripts for the force constants and the isotopes' scattering", "known_error": "In our test of r²SCAN near 300 K on 7 crystals with such strongly damped phonons, it was typically a factor of 1.4 from the measured value, and mostly too low. Our tests used an earlier version of our scripts."}, "notes": ["The crystal is taken as perfectly ordered, and any mixing of its elements on one kind of site, as in a solid solution, would usually lower the conductivity, and greatly if their masses differ widely.", "The conductivity is a mean over directions, for the perfect lattice as it is at 0 K, whether or not that survives to this temperature.", "The force constants were fitted to the forces in 18 randomly displaced supercells, with Born charges found by perturbation theory with r²SCAN.", "The strongest bonds set the cubic forces' share, which says little of a loosely held atom.", "The carriers' medians are weighted by the heat that each mode carries, and that of the free path needn't be the product of the other two. These medians follow whichever modes still carry the heat, so more scattering can raise them.", "Branches are counted from the lowest at each wavevector.", "The phonons' mesh has 125 wavevectors, and a listed mode's share of the heat is that of all its equivalent wavevectors together. The modes nearest Γ also stand for the longer waves that the mesh misses, so their shares, and those of the lowest frequencies, depend on the mesh.", "Tunnelling between branches is in the conductivity, and is left out of the shares of the heat and of the medians.", "An element's sites are numbered in the order in which the structure lists them.", "Wavevectors q are in the reciprocal axes of the conventional cell.", "The remaining notes are on the crystal's structure and ground state.", "The gap in r²SCAN is typically 20 to 30% too narrow, by our tests."], "caution": "Some of these results are doubtful; see the notes after them.", "structure": {"cell": {"a": 12.662}, "sites": [["La", "24c", 0.125, 0, 0.25], ["Ga", "16a", 0, 0, 0], ["Ga", "24d", 0.375, 0, 0.25], ["O", "96h", 0.0314, 0.0498, 0.6478]], "relaxed_in": "r²SCAN", "starting_structure": "a calculated one from the Materials Project"}, "values": {"conductivity_W_per_m_K": 3.7, "isotopically_pure_conductivity_W_per_m_K": 3.7, "conductivity_in_100_nm_grains_W_per_m_K": 2.4, "frequency_below_which_heat_is_carried_in_100_nm_grains_cm-1": {"50%": 48, "90%": 149}, "percent_of_heat_by_the_lowest_three_branches_in_100_nm_grains": 71, "lattice_thermal_diffusivity_mm2_per_s": 1.2, "isochoric_heat_capacity_MJ_per_m3_K": 3.05, "heat_carriers": {"median_free_path_nm": 96, "median_speed_km_per_s": 3.3, "median_lifetime_ps": 18, "percent_of_heat_capacity_that_carries_half_the_heat": 0.17}, "frequency_below_which_heat_is_carried_cm-1": {"50%": 44, "90%": 101}, "percent_of_heat_by_frequency_cm-1": {"0 to 40": 38, "40 to 60": 41, "60 to 80": 9, "80 to 100": 2, "100 to 120": 2, "120 to 140": 2, "140 to 160": 1, "over 160": 5}, "percent_of_heat_by_branch": {"1": 37, "2": 23, "3": 24, "4": 1, "5": 2, "6": 0, "7 to 240": 12}, "modes_that_carry_the_most_heat": [{"branch": 1, "at": "q = (1/5, 1/5, 0)", "equivalent_wavevectors": 12, "frequency_cm-1": 25, "speed_km_per_s": 3.3, "lifetime_ps": 74, "percent_of_heat": 20.7}, {"branch": 3, "at": "q = (1/5, 1/5, 0)", "equivalent_wavevectors": 12, "frequency_cm-1": 48, "speed_km_per_s": 6.2, "lifetime_ps": 20, "percent_of_heat": 19.9}, {"branch": 2, "at": "q = (1/5, 1/5, 0)", "equivalent_wavevectors": 12, "frequency_cm-1": 26, "speed_km_per_s": 3.5, "lifetime_ps": 31, "percent_of_heat": 9.2}, {"branch": 1, "at": "q = (2/5, 1/5, 1/5)", "equivalent_wavevectors": 24, "frequency_cm-1": 44, "speed_km_per_s": 3.1, "lifetime_ps": 17, "percent_of_heat": 6.1}, {"branch": 2, "at": "q = (2/5, 1/5, 1/5)", "equivalent_wavevectors": 24, "frequency_cm-1": 44, "speed_km_per_s": 3.2, "lifetime_ps": 14, "percent_of_heat": 5.3}, {"branch": 1, "at": "q = (2/5, 0, 0)", "equivalent_wavevectors": 6, "frequency_cm-1": 35, "speed_km_per_s": 3.2, "lifetime_ps": 37, "percent_of_heat": 3.9}, {"branch": 2, "at": "q = (2/5, 0, 0)", "equivalent_wavevectors": 6, "frequency_cm-1": 35, "speed_km_per_s": 3.2, "lifetime_ps": 37, "percent_of_heat": 3.9}, {"branch": 1, "at": "q = (3/5, 1/5, 0)", "equivalent_wavevectors": 24, "frequency_cm-1": 54, "speed_km_per_s": 2.8, "lifetime_ps": 12, "percent_of_heat": 3.2}], "heat_capacity_weighted_anharmonic_linewidth_percent_of_frequency": 4.2, "cubic_forces_at_classical_thermal_displacements_percent_of_harmonic": 22, "four_phonon_percent_of_heat_carrying_phonons_scattering": 6, "tunnelling_percent_of_conductivity": 24}, "ground_state": {"method": "r²SCAN", "program": "dft", "energy_above_hull_meV_per_atom": 0, "magnetic_order": "none"}, "notes_on_the_results": {"notes": ["The isotopes' scattering is by Tamura's formula, with each atom's density of modes from our own sum over 4,166 wavevectors, in place of phono3py's widths. The Boltzmann equation's time includes two further solutions that were made as checks.", "The conductivity may not be converged, since in the relaxation-time approximation it changes by 13% between a coarser mesh of phonons and this one.", "The conductivity would be 4% higher without four-phonon scattering, and unchanged in the relaxation-time approximation.", "Our own correction for the longest sound waves, which phono3py's mesh samples poorly, gives 19% of the conductivity.", "The grains' walls are taken to scatter every phonon. The conductivity in grains includes 0.90 W/(m K) of tunnelling, which was calculated again with the walls' scattering added to the modes' widths.", "Tunnelling isn't calculated again for the mean values without four-phonon scattering and with one isotope of each element, but is held at 0.90 W/(m K).", "By the fitted force constants, the lowest optical mode at Γ is 83 cm⁻¹, with 80% of its kinetic energy on La and 14% on Ga (13% on Ga1); and the lowest mode of the waves that double the cell, at N, is 60 cm⁻¹, moving the atoms mostly across the wavevector, with 54% of its kinetic energy on La, 31% on Ga (17% on Ga2 and 14% on Ga1) and 15% on O. A mode can be low because its atoms are heavy, so these shares needn't show which atom is held most loosely.", "At 600 K its phonons are strongly damped. Heat then also shifts their frequencies, which is left out, and can change the value by a third or more.", "A separate calculation of its harmonic spectrum, by frozen waves, found no imaginary mode at its own wavevectors."]}, "run_times": {"this_property": ["Drawing of randomly displaced supercells: 6 s on 4 vCPUs (Intel Xeon).", "r²SCAN single point, 22 runs: from 36 s (320 atoms, 1 k-point) to 2.5 min (400 atoms, 2 k-points) on 16 vCPUs (AMD EPYC), summing to 29 min.", "r²SCAN DFPT permittivity and Born charges with their ground state (80 atoms, 3×3×3 k-mesh, further k-points of its own for the field's response): 2.5 min on 16 vCPUs (AMD EPYC).", "phono3py and FourPhonon, phonon Boltzmann transport with three-phonon scattering and randomly sampled four-phonon processes, after a fit of force constants to given forces (80 atoms, 125 three-phonon q-points): 11 min on 32 vCPUs (AMD EPYC).", "Together these used 14 vCPU-hours."]}}